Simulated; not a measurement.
{"formula": "KYbSiS4", "space_group": "P2_1", "property": "relaxed structure and ground state", "method": {"name": "BLYP", "program": "dft", "in_general": "The crystal is relaxed with density functional theory in a plane-wave PAW code, using BLYP, a GGA functional, with spin. DFT starts from a learned potential's guess (PET-MAD or PET-OMat) where that lies near the starting structure, and from the starting structure too where the guess goes far. A few collinear magnetic orders are tried wherever a moment survives, and the relaxation keeps the starting symmetry unless such an order lowers it. All this is at 0 K, for perfectly ordered crystals, without zero-point energy, spin–orbit coupling, a Hubbard U or long-range dispersion forces.", "caveats": ["The ground state's runs didn't search the filling of the open d or f shell, so a state of lower energy, perhaps with a gap, may have been missed."]}, "notes": ["Yb's 4f electrons are in the valence. Functionals often place such levels poorly, and we haven't tested BLYP on them."], "values": {"volume_Å3_per_atom": 27.51, "density_g_per_cm3": 3.18, "formation_energy_eV_per_atom": -1.291, "band_gap_eV": 0.09, "least_direct_gap_eV": 0.09, "magnetic_order": "antiferromagnetic", "net_spin_moment_μB_per_formula_unit": 0.0, "largest_atomic_spin_moment_μB": 0.53}, "structure": {"cell": {"a": 6.65, "b": 6.843, "c": 8.806, "beta": 106.02}, "sites": [["K", "2a", 0.2257, 0, 0.4316], ["Yb", "2a", 0.2667, 0.9632, 0.947], ["Si", "2a", 0.2738, 0.5161, 0.1728], ["S", "2a", 0.0761, 0.5789, 0.9401], ["S", "2a", 0.0731, 0.5157, 0.3246], ["S", "2a", 0.4905, 0.2397, 0.7801], ["S", "2a", 0.4569, 0.2529, 0.1902]], "relaxed_in": "BLYP", "starting_structure": "a measured one from the Crystallography Open Database", "before_relaxation": {"space_group": "P2_1", "cell": {"a": 6.316, "b": 6.557, "c": 8.571, "beta": 108.09}, "sites": [["K", "2a", 0.2301, 0, 0.4358], ["Yb", "2a", 0.2693, 0.9786, 0.9505], ["Si", "2a", 0.2821, 0.5157, 0.174], ["S", "2a", 0.0746, 0.5715, 0.931], ["S", "2a", 0.0833, 0.5148, 0.3298], ["S", "2a", 0.4751, 0.2507, 0.7815], ["S", "2a", 0.4825, 0.2515, 0.2002]]}}, "measured": ["Measured at 298 K: a = 6.316 Å, b = 6.557 Å, c = 8.571 Å and β = 108.09° (Zeitschrift für Kristallographie - New Crystal Structures 220, 293, 2005; COD 8102900). The relaxed volume is 14.2% larger. In the measured cell, the relaxed fractional coordinates put every atom within 0.16 Å of its measured place."], "notes_on_the_results": {"notes": ["Relaxed KYbSiS₄: space group P2_1, 14 atoms in the primitive cell, 27.51 Å³ per atom, 3.18 g/cm³", "Neighbours: K has 8 S at 3.31 to 3.81 Å [1 more S at 4.56 Å]. Yb has 7 S at 2.82 to 3.03 Å. Si has 4 S (1 at 2.13, 2 at 2.15 and 1 at 2.16 Å) [SiS₄ tetrahedron, angles 102 to 115°]. S1 has 1 Si at 2.15 Å, 2 Yb at 2.84 and 2.91 Å and 1 K at 3.38 Å. S2 has 1 Si at 2.13 Å, 1 Yb at 2.82 Å and 3 K (1 at 3.31, 1 at 3.52 and 1 at 3.72 Å). S3 and S4 have 1 Si at 2.15 to 2.16 Å, 2 Yb at 2.85 to 3.03 Å and 2 K at 3.42 to 3.81 Å. The shortest Yb–Si distance is 3.47 Å.", "DFT ends in this structure both from the starting structure and from a learned potential's guess.", "Formation energy: −1.291 eV per atom, from bcc K (space group Im-3m), fcc Yb (space group Fm-3m), Si (space group Fd-3m) and orthorhombic S₈ (space group Fddd).", "Magnetism: undecided, since the lowest states are too close to rank with confidence. One has a net moment of 1.0 μB per formula unit, and the results here are for another, which is antiferromagnetic, with no net moment. Spins are opposed in half of the Yb–Yb pairs at 4.54 Å and in half at 5.20 Å. The spins form (011) layers 2.1 to 3.2 Å apart, two up and two down. The moments within atomic spheres, whose radii are about 0.4 of each atom's shortest bond and so grow with it, are Yb ±0.53; S1 ±0.06 and ±0.02; S2 ±0.04; S3 ±0.04 and 0.00; S4 ±0.04 μB.", "This is the lowest state found from 11 collinear starts. On the structure relaxed from parallel spins, rougher runs with fewer k-points give the states these energies in meV per Yb, by the share of Yb–Yb pairs that are opposed: this order (half at 4.54 Å, half at 5.20 Å, none at 6.65 Å and half at 8.42 Å), −2.1; none at 4.54 Å, all at 5.20 Å, all at 6.65 Å and all at 8.42 Å, −1.0; none at 4.54 Å, all at 5.20 Å, all at 6.65 Å and none at 8.42 Å, −0.9; half at 4.54 Å, half at 5.20 Å, all at 6.65 Å and half at 8.42 Å, −0.6; all at 4.54 Å, all at 5.20 Å, none at 6.65 Å and none at 8.42 Å, −0.6; parallel, 0. With the full k-points, and relaxed only where that promised a gain, this state lies 2.1 meV per Yb below parallel spins. This order promised next to none, so its structure is the one to which the parallel start relaxed. The list leaves out further states, from −0.4 up.", "Band gap (BLYP): 0.09 eV, direct. That is in the zone of the magnetic cell, which is twice as large as the crystal's primitive cell and folds its bands."]}, "run_times": {"this_calculation": ["BLYP single point, 3 runs (14 atoms): from 19 s (90 k-points, light settings) to 52 s (36 k-points, spin-polarised) on 4 vCPUs (AMD EPYC), summing to 1.8 min.", "BLYP single point, 16 runs (spin-polarised): from 20 s (14 atoms, 96 k-points, light settings) to 2.5 min (28 atoms, 120 k-points) on 16 vCPUs, summing to 17 min.", "BLYP relaxation, 3 runs (14 atoms, spin-polarised): from 67 s (96 k-points, 3 steps) to 5.3 min (120 k-points, 17 steps) on 16 vCPUs (AMD EPYC), summing to 9.1 min.", "BLYP single point with band energies, 2 runs (28 atoms, 120 k-points, spin-polarised): 6.4 min (bands at 31 k-points) and 14 min (bands at 150 k-points) on 16 vCPUs.", "Together these used 12 vCPU-hours."]}}